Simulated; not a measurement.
{"formula": "Na2AgUCl8", "space_group": "P2/m", "property": "electric field gradients and quadrupole couplings", "method": {"name": "r²SCAN+U (U = 1 eV on uranium)", "program": "dft", "known_error": "In our tests on 74 crystals, none a known magnet or with a U, 83 quadrupole couplings lay typically 10% from the measured ones, but small ones can be far off, and in four salts with nearly degenerate d orbitals Fe's Mössbauer splittings were mostly 1.6 to 3 times too large."}, "notes": ["The gradients are for atoms at rest. Vzz is the tensor's principal value of largest size. A coupling is the size of eQVzz/h, for the isotope's tabulated quadrupole moment Q (Stone, IAEA, INDC(NDS)-0833, 2021). A site's number counts its element's sites in the structure's order.", "Spin–orbit coupling is left out, which can move the gradients at and beside U. In our tests it moved some heavy elements' by next to nothing, and Bi's in Bi₂Se₃ by over half.", "The gradients are those of the magnetic state, whose order, uneven filling of the orbitals or slight distortion can give a site a gradient or an asymmetry that the structure's symmetry forbids. Where it makes a site's atoms differ, the largest is given. An NQR line leaves out the hyperfine field of that order, which would split it.", "The remaining notes are on the crystal's structure and ground state.", "The ground state's moments on uranium are the spins alone, without the orbital moments that spin–orbit coupling brings. The real moments on uranium, and their order, may be quite different, or they may vanish.", "In our tests on UO₂, CeO₂ and CeF₃, the gap in r²SCAN+U was about 1 to 3 eV too narrow (against the measured gaps in Chen and Kaltsoyannis, J. Phys. Chem. C 126, 11426, 2022; Lukens et al., Chemical Science, 2023; and Itoh et al., Journal of Luminescence, 2009).", "With spin–orbit coupling a gap in r²SCAN+U is usually too narrow, so it needn't be nearer the real one than the gap without.", "r²SCAN+U can choose the wrong magnetic order, or give one to a crystal that really has none."], "caution": "The crystal's structure or ground state is in some doubt; see the notes after the results.", "values": {"sites": {"Na": {"Vzz_1e21_V_per_m2": 0.75, "asymmetry": 0.03, "isotope": "23Na", "quadrupole_coupling_size_MHz": 1.88, "highest_NQR_line_MHz": 0.939}, "Ag": {"Vzz_1e21_V_per_m2": -15.4, "asymmetry": 0.24}, "U": {"Vzz_1e21_V_per_m2": null}, "Cl1": {"Vzz_1e21_V_per_m2": 10.2, "asymmetry": 0.38, "Vzz_axis": "towards a neighbouring Ag", "isotope": "35Cl", "quadrupole_coupling_size_MHz": 20.2, "highest_NQR_line_MHz": 10.3}, "Cl2": {"Vzz_1e21_V_per_m2": 5.86, "asymmetry": 0.41, "Vzz_axis": "towards a neighbouring U", "isotope": "35Cl", "quadrupole_coupling_size_MHz": 11.6, "highest_NQR_line_MHz": 5.95}, "Cl3": {"Vzz_1e21_V_per_m2": 5.55, "asymmetry": 0.42, "Vzz_axis": "towards a neighbouring U", "isotope": "35Cl", "quadrupole_coupling_size_MHz": 11.0, "highest_NQR_line_MHz": 5.64}}}, "structure": {"cell": {"a": 6.14, "b": 8.716, "c": 6.413, "beta": 94.83}, "sites": [["Na", "2i", 0, 0.2227, 0], ["Ag", "1g", 0.5, 0, 0.5], ["U", "1h", 0.5, 0.5, 0.5], ["Cl", "2m", 0.2329, 0, 0.2015], ["Cl", "2n", 0.2321, 0.5, 0.1721], ["Cl", "4o", 0.2787, 0.2925, 0.66]], "relaxed_in": "r²SCAN+U (U = 1 eV on uranium)", "starting_structure": "a calculated one from the Alexandria database"}, "ground_state": {"method": "r²SCAN+U", "program": "dft", "energy_above_hull_meV_per_atom": 47, "magnetic_order": "antiferromagnetic", "kind_of_order_is_decided_in_this_method": false}, "notes_on_the_results": {"notes": ["In 10²¹ V/m², Vzz comes out as +5.65 (asymmetry 0.06) at U. That isn't given as a value, since the f shell may be partly filled, and this calculation can't be relied on for which of its orbitals are filled.", "By Löwdin's projections, Cl1's p orbital along the axis of Vzz holds 1.80 electrons, and the two across it 1.96 each on average; Cl2's p orbital along the axis of Vzz holds 1.70 electrons, and the two across it 1.83 each on average; Cl3's p orbital along the axis of Vzz holds 1.69 electrons, and the two across it 1.81 each on average. These counts move charge from anions to cations, so they compare only between sites with like neighbours, and to about 0.03 electron. In our tests an imbalance of under 0.2 electron followed the gradient poorly.", "The remaining notes are on the crystal's structure and ground state.", "The magnetic order is undecided, since the lowest states are too close to rank with confidence.", "The gap depends on the order: in r²SCAN+U and on the same k-points, another state, with a net moment of 1.0 μB per formula unit, has a gap that is 0.09 eV narrower.", "The electrons with a U may settle in several states, and this is the lowest that a search found in this cell."]}, "run_times": {"this_property": ["r²SCAN+U single point with electric field gradients (24 atoms, 54 k-points, spin-polarised): 19 s on 16 vCPUs (AMD EPYC).", "r²SCAN+U single point (24 atoms, 54 k-points, spin-polarised): 21 s on 16 vCPUs (AMD EPYC).", "Together these used 11 vCPU-minutes."]}}